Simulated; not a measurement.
{"series": "Sb on Zn's site in different crystals, at a charge of +1, as a scatterer of heat", "what_changes": "the host, in order of its own conductivity", "about": "These values are gathered from the members' own records, and the series may have further members that aren't given here. A pair of members is compared in the methods that have both. The methods disagree on it if two put it in opposite orders, each by more than any stated margin, and it's otherwise too close to tell if one is within that margin. Signs are counted likewise. A percentage is null where the mean size is within the margin. Agreement between methods doesn't show that they're right.", "quantities": [{"quantity": "the thermal resistivity that 1e20 defects per cm³ add at 300 K, in m K/kW", "methods_and_checks": ["Each value is from VASP's force constants in that method, our T-matrix for one defect, and phono3py's Boltzmann equation, with our own sum over the three lowest branches. HSE06 and PBEsol take part of their force constants from r²SCAN, so the three aren't independent. Scattering by free carriers is left out, and for dopants that give them the measured added resistivity is typically four times r²SCAN's. For other impurities r²SCAN's is typically off by a factor of 1.6, either way. Both missed our pass mark of 1.5. Defects nearly always lower the conductivity, so the tally of signs says little here."], "members": [{"member": "ZnTe", "r²SCAN": 78.0, "HSE06": 84.3, "PBEsol": 84.6}, {"member": "ZnSe", "r²SCAN": 47.3, "HSE06": 51.9, "PBEsol": 44.8}, {"member": "ordered InGaZnO4", "r²SCAN": 37.5, "HSE06": 36.7}, {"member": "ZnO", "r²SCAN": 25.8, "HSE06": 26.4}], "agreement": {"all methods": {"on_each_member's_sign": {"agree": 4, "disagree": 0}, "on_each_pair's_order": {"agree": 6, "disagree": 0}}, "HSE06 against r²SCAN": {"on_each_member's_sign": {"agree": 4, "disagree": 0}, "on_each_pair's_order": {"agree": 6, "disagree": 0}, "mean_difference": 2.67, "mean_absolute_difference_as_percent_of_the_mean_size": 6.5, "mean_absolute_difference_in_changes_between_members_as_percent_of_their_mean_size": 15.2}, "PBEsol against r²SCAN": {"on_each_member's_sign": {"agree": 2, "disagree": 0}, "on_each_pair's_order": {"agree": 1, "disagree": 0}, "mean_difference": 2.05, "mean_absolute_difference_as_percent_of_the_mean_size": 7.3, "mean_absolute_difference_in_changes_between_members_as_percent_of_their_mean_size": 29.6}}}, {"quantity": "the fall in the conductivity, as a mean over directions, at 300 K with 1e20 defects per cm³, in per cent", "methods_and_checks": ["Each value is from VASP's force constants in that method, our T-matrix for one defect, and phono3py's Boltzmann equation, with our own sum over the three lowest branches. HSE06 and PBEsol take part of their force constants from r²SCAN, so the three aren't independent. Scattering by free carriers is left out, and for dopants that give them the measured added resistivity is typically four times r²SCAN's. For other impurities r²SCAN's is typically off by a factor of 1.6, either way. Both missed our pass mark of 1.5. Defects nearly always lower the conductivity, so the tally of signs says little here."], "members": [{"member": "ZnTe", "r²SCAN": 58.7, "HSE06": 59.6, "PBEsol": 64.7}, {"member": "ZnSe", "r²SCAN": 46.8, "HSE06": 48.1, "PBEsol": 45.5}, {"member": "ordered InGaZnO4", "r²SCAN": 48.0, "HSE06": 48.3}, {"member": "ZnO", "r²SCAN": 54.0, "HSE06": 57.6}], "agreement": {"margin": 1.0, "all methods": {"on_each_member's_sign": {"agree": 4, "disagree": 0}, "on_each_pair's_order": {"agree": 5, "disagree": 0, "too_close_to_tell": 1}}, "HSE06 against r²SCAN": {"on_each_member's_sign": {"agree": 4, "disagree": 0}, "on_each_pair's_order": {"agree": 5, "disagree": 0, "too_close_to_tell": 1}, "mean_difference": 1.53, "mean_absolute_difference_as_percent_of_the_mean_size": 2.9, "mean_absolute_difference_in_changes_between_members_as_percent_of_their_mean_size": 24.7}, "PBEsol against r²SCAN": {"on_each_member's_sign": {"agree": 2, "disagree": 0}, "on_each_pair's_order": {"agree": 1, "disagree": 0}, "mean_difference": 2.35, "mean_absolute_difference_as_percent_of_the_mean_size": 6.9, "mean_absolute_difference_in_changes_between_members_as_percent_of_their_mean_size": 61.3}}}, {"quantity": "the guest's mean stiffness against being moved alone, as a change in per cent from that of the atom that it replaces", "methods_and_checks": ["Each value is from VASP's force constants in that method, our T-matrix for one defect, and phono3py's Boltzmann equation, with our own sum over the three lowest branches. HSE06 and PBEsol take part of their force constants from r²SCAN, so the three aren't independent. Scattering by free carriers is left out, and for dopants that give them the measured added resistivity is typically four times r²SCAN's. For other impurities r²SCAN's is typically off by a factor of 1.6, either way. Both missed our pass mark of 1.5."], "members": [{"member": "ZnTe", "r²SCAN": 24.0, "HSE06": 32.0, "PBEsol": 19.0}, {"member": "ZnSe", "r²SCAN": 23.0, "HSE06": 30.0, "PBEsol": 20.0}, {"member": "ordered InGaZnO4", "r²SCAN": 51.0, "HSE06": 52.0}, {"member": "ZnO", "r²SCAN": 46.0, "HSE06": 55.0}], "agreement": {"margin": 2.0, "all methods": {"on_each_member's_sign": {"agree": 4, "disagree": 0}, "on_each_pair's_order": {"agree": 4, "disagree": 1, "too_close_to_tell": 1}}, "HSE06 against r²SCAN": {"on_each_member's_sign": {"agree": 4, "disagree": 0}, "on_each_pair's_order": {"agree": 4, "disagree": 1, "too_close_to_tell": 1}, "mean_difference": 6.25, "mean_absolute_difference_as_percent_of_the_mean_size": 17.4, "mean_absolute_difference_in_changes_between_members_as_percent_of_their_mean_size": 23.6}, "PBEsol against r²SCAN": {"on_each_member's_sign": {"agree": 2, "disagree": 0}, "on_each_pair's_order": {"agree": 0, "disagree": 0, "too_close_to_tell": 1}, "mean_difference": -4.0, "mean_absolute_difference_as_percent_of_the_mean_size": 17.0, "mean_absolute_difference_in_changes_between_members_as_percent_of_their_mean_size": null}}}]}